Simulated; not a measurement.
{"formula": "Mg4TeSe2S", "space_group": "P-4m2", "property": "point defect", "of": {"defect": "Se vacancy"}, "method": {"name": "HSE06 supercell at one k-point, with the atoms held where r²SCAN+rVV10 left them after a search in PBEsol, and corrected for its size", "program": "VASP 6.6.1, with our DFT code for the band gap and the permittivities, and pydefect 0.10.1 for the correction", "known_error": "Seven anion vacancies' levels were 0.5 eV from measured ones on average."}, "notes": ["Charges from +2 to −4 were calculated, in a supercell of 48 atoms whose images lie 9.5 Å apart. There, at one mean-value k-point, away from Γ, VASP relaxed 20 defect structures with PBEsol, and then, with r²SCAN+rVV10, the best at each charge that the defect held. A relaxation stops, often at its first step in the second functional, once it is predicted to gain under 4 meV more in the first or 8 meV in the second, and that gain is counted. One that runs out of steps may have up to 50 meV left. The size correction (after Kumagai and Oba) uses a static permittivity of 6.8 to 6.9 by axis.", "Only the nearest neighbours are listed, so longer bonds may be left out.", "The remaining notes are on the crystal's structure and ground state.", "The gap in r²SCAN+rVV10 is typically 20 to 30% too narrow, by our tests."], "caution": "Some of these results are doubtful; see the notes after them.", "structure": {"cell": {"a": 4.259, "c": 11.794}, "sites": [["Mg", "2g", 0, 0.5, 0.1467], ["Mg", "2g", 0, 0.5, 0.6077], ["Te", "1a", 0, 0, 0], ["Se", "2f", 0.5, 0.5, 0.2702], ["S", "1d", 0, 0, 0.5]], "relaxed_in": "r²SCAN+rVV10", "starting_structure": "a calculated one, made by putting other elements into a structure from the Materials Project or the Crystallography Open Database and relaxing it with the learned potential PET-OMat"}, "values": {"host_band_gap_eV": 2.86, "stable_charges": [2, 0], "transition_levels": [{"charges": "+2/0", "above_valence_band_eV": 1.3, "below_conduction_band_eV": 1.56}]}, "ground_state": {"method": "r²SCAN+rVV10", "program": "our DFT code", "energy_above_hull_meV_per_atom": 48, "magnetic_order": "none"}, "notes_on_the_results": {"notes": ["VASP then ran HSE06 on four of the defect's structures and on the perfect cell, with the atoms held. Those are the states that were stable in r²SCAN or might become so, and the hybrid hasn't tested any other charge. The valence-band top is the perfect cell's highest level, moved by r²SCAN's step from its k-point to the true top, and the gap of 2.9 eV is HSE06's by our DFT code. These values leave out spin–orbit coupling, which narrows the ground state's gap by 0.05 eV.", "As the Fermi level rises through the gap, the defect's charge goes from +2 to 0. (+2/0) lies 1.30 eV above the valence-band top and 1.56 eV below the conduction-band bottom. It takes more than one electron at once (negative U), and there the charge +1 lies 0.17 eV higher. No negative state was found to be stable in the gap (though the crossing (0/−1) lies only 0.10 eV inside the conduction band).", "Counting from the valence-band top, the study from r²SCAN+rVV10's energies, in the same gap, has (+2/0) at 1.19 eV.", "At a charge of +2, one Mg atom nearby moves 1.1 Å away from the site, and then has 1 Se at 2.49 Å and 2 Te at 2.66 Å, while 3 other Mg atoms move 0.6 to 1.1 Å away from the site. At a charge of 0, its 4 nearest Mg (at first 2.58 Å away) move about 0.3 Å inwards.", "HSE06 often makes so wide a gap too narrow, by a few tenths of an eV or, in the widest, by over 2 eV, so levels may lie further from one edge or both than is given, and one just inside the true gap may be missed."]}, "run_times": {"this_property": ["Our DFT code, r²SCAN single point, 2 runs (8 atoms): 8 s (50 k-points) and 14 s (196 k-points) on 4 vCPUs (AMD EPYC).", "Our DFT code, r²SCAN single point with band energies, 2 runs (8 atoms, 50 k-points): 8 s (bands at 11 k-points) and 14 s (bands at 41 k-points) on 4 vCPUs (AMD EPYC).", "Our DFT code, HSE06 single point with band energies (8 atoms, 50 k-points, bands at 3 k-points): 52 s on 16 vCPUs (AMD EPYC).", "Our DFT code, r²SCAN single point with band energies (8 atoms, 147 k-points, bands at 4 k-points): 11 s on 4 vCPUs (AMD EPYC).", "Our DFT code, r²SCAN DFPT Γ-point phonons, permittivity and Born charges with their ground state (8 atoms, 100 k-points, further k-points of its own for the field's response): 35 s on 16 vCPUs (AMD EPYC).", "pydefect, finite-size charge corrections, 25 runs: 2 to 4 s each on 4 vCPUs, summing to 60 s.", "Its runs, timed or not, include those on the perfect crystal, and the semilocal search for the defect's structures."]}}